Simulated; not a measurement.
{"material": "amorphous Ge₃₆S₅₀Se₁₄", "nominal_atomic_percent": {"Ge": 36.0, "S": 50.0, "Se": 14.0}, "how_its_cells_were_made": "A learned potential (a NEP) cooled 6 melts of about 100 atoms (starting temperature 1200 K) at 0.7 K/ps, under 0.3 GPa, and another, PET-MAD, annealed them. VASP, in r²SCAN+rVV10 without spin, then relaxed each glass's atoms and volume at 0 K. The melts were cooled under a load, which was chosen to bring six trial glasses near their measured densities. So fast a quench leaves more disorder than a real glass has, and the composition may really crystallise or unmix.", "cell": "Number 3 of 6. One cell's values scatter about the glass's.", "atoms_in_the_cell": {"Ge": 36, "S": 50, "Se": 14}, "structure": {"method": "A learned potential's quench, last relaxed in r²SCAN+rVV10 by our DFT code.", "cubic_cell_side_angstrom": 13.763, "positions_angstrom": {"Ge": [[12.46, 8.58, 3.65], [7.28, 11.15, 10.2], [10.66, 1.81, 9.46], [7.64, 5.41, 6.02], [8.81, 12.85, 5.26], [3.36, 0.33, 1.91], [2.79, 8.52, 0.94], [9.21, 4.78, 13.73], [2.97, 1.77, 7.48], [1.49, 9.36, 4.22], [6.7, 3.56, 12.66], [11.65, 3.34, 1.85], [6.08, 11.78, 6.4], [8.12, 10.84, 0.01], [1.16, 2.16, 13.35], [4.72, 3.71, 9.72], [10.23, 7.94, 0.62], [1.3, 7.93, 9.06], [10.03, 7.97, 6.19], [12.14, 8.55, 11.2], [5.28, 5.79, 1.38], [12.37, 12.1, 10.49], [4.66, 6.86, 8.07], [10.65, 4.93, 7.66], [7.91, 10.66, 7.69], [0.77, 2.34, 2.93], [9.47, 2.39, 5.86], [1.28, 10.19, 11.99], [9.55, 13.46, 11.99], [6.3, 11.7, 2.99], [1.64, 13.56, 4.93], [1.58, 5.41, 1.59], [5.11, 8.74, 11.15], [2.16, 10.35, 6.51], [1.55, 2.36, 9.93], [3.53, 10.85, 8.84]], "S": [[3.53, 0.77, 5.58], [11.09, 9.6, 5.12], [8.28, 13.08, 0.03], [5.6, 5.8, 9.8], [8.36, 13.1, 10.17], [1.34, 4.37, 13.4], [10.0, 10.09, 1.04], [11.62, 6.9, 7.39], [6.28, 10.29, 1.22], [8.52, 8.53, 7.77], [2.74, 4.08, 10.65], [5.18, 9.0, 8.59], [13.62, 10.32, 2.93], [0.01, 1.84, 11.46], [11.44, 4.52, 13.69], [9.99, 1.86, 11.6], [8.21, 4.98, 11.76], [3.37, 9.01, 3.0], [0.89, 7.35, 0.78], [0.34, 7.42, 4.58], [0.01, 1.34, 4.72], [4.92, 12.53, 8.09], [0.74, 12.21, 6.38], [11.67, 7.14, 2.14], [11.18, 3.78, 5.82], [2.53, 10.59, 13.76], [4.5, 7.59, 13.72], [4.78, 4.23, 13.44], [0.88, 11.96, 10.71], [8.47, 6.64, 1.04], [0.41, 9.44, 7.77], [3.37, 5.49, 2.79], [2.48, 6.52, 7.77], [8.19, 9.78, 11.79], [10.52, 7.39, 12.2], [2.89, 0.65, 9.42], [13.69, 4.44, 2.96], [8.41, 11.39, 3.63], [11.47, 12.47, 12.49], [8.46, 5.2, 8.08], [2.51, 8.55, 10.95], [13.35, 1.51, 1.14], [2.04, 12.62, 2.93], [9.72, 11.84, 7.04], [2.94, 2.42, 2.6], [11.58, 3.89, 9.42], [13.14, 9.56, 12.89], [4.97, 10.92, 4.66], [6.89, 0.01, 5.78], [4.73, 3.15, 7.57]], "Se": [[5.48, 6.44, 5.9], [2.86, 0.49, 13.34], [13.42, 6.75, 10.3], [5.08, 11.28, 11.21], [8.8, 1.64, 8.0], [0.85, 2.82, 7.71], [5.7, 0.17, 2.28], [12.27, 0.09, 8.86], [11.34, 10.14, 9.6], [7.48, 3.31, 4.91], [9.0, 6.66, 4.55], [10.24, 0.71, 4.39], [8.07, 2.85, 0.75], [6.1, 2.14, 10.84]]}}, "density": {"method": "The volume that VASP's r²SCAN+rVV10 gave after the learned potential's quench.", "known_error": "It was about 4% under the measured density in 32 chalcogenide glasses and films.", "g_per_cm3": 3.39}, "thermal_conductivity": {"method": "Calculated by the harmonic theory of Allen and Feldman, in r²SCAN+rVV10 without spin, by our plane-wave PAW DFT code. That relaxed the cell's atoms again at its volume, to 0.003 eV/Å, and found its force constants by perturbation theory, at 300 eV and Γ. They were interpolated to 4×4×4 wavevectors, with the long-ranged forces of the Born charges. A mode's diffusivity sums its couplings to the others by the heat flux, and we gave that sum's delta function a Gaussian's standard deviation of 0.56 meV, which is four spacings of the lower half of the modes. The modes have Bose–Einstein statistics, and the structure is frozen at every temperature. Anharmonicity, the long free paths of sound waves, any electrons' heat and a film's interfaces are left out.", "known_error": "It usually reads low, and it failed its check on changes. For about 35 chalcogenide glasses and films at room temperature, it gave a median of about 0.75 of the measured value, and 0.6 to 1.15 for eight in ten. Most bulk selenides read about 0.7, as did Ge₂Sb₂Te₅, the best-measured film, while one laboratory's films and two Te-rich glasses mostly read high. It followed the changes among bulk Ge–Ga–Se glasses, but among like tellurides it did worse than assuming none. Other temperatures are unchecked, and many such glasses soften or crystallise below 600 K.", "at_300_k_w_per_m_k": 0.225, "along_x_y_and_z_at_300_k_w_per_m_k": [0.217, 0.235, 0.223], "by_temperature_w_per_m_k": {"100 K": 0.181, "150 K": 0.203, "200 K": 0.215, "250 K": 0.221, "300 K": 0.225, "400 K": 0.229, "500 K": 0.232, "600 K": 0.233}}, "dielectric_response": {"method": "Perturbation theory in r²SCAN+rVV10 by our DFT code, on one shifted k-point, with the ions' part from the harmonic modes at Γ. One soft mode can dominate that part in a cell.", "known_error": "These weren't checked against measurements, and defect levels in a quenched cell's gap can inflate them. In 99 chalcogenide cells the electronic constant was a median 6% above that of a method in VASP, and the static one 9%.", "electronic_dielectric_constant": 5.9, "static_dielectric_constant": 9.48, "mean_born_charges_e": {"Ge": 2.54, "S": -1.49, "Se": -1.21}}, "run_times": ["r²SCAN+rVV10 relaxation, perturbation theory with a field and Allen–Feldman sums in our DFT code (100 atoms): 736 s on 16 vCPUs (AMD EPYC)."]}